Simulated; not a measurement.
{"title": "GeH₄(g) + H* → GeH₃* + H₂(g), at a surface Ge atom on H-covered Ge(110)", "sort": "exchange with a surface group", "process": "epitaxy on Ge from the vapour, or its doping, pretreatment or contamination", "equation": "GeH₄(g) + H* → GeH₃* + H₂(g)", "surface": "H-covered Ge(110): unreconstructed. Each dangling bond bears H. The site is a surface Ge atom. In the equation, * marks a group on the surface.", "molecules": ["germane"], "series": [{"series": "exchange with a surface group, as the crystal changes (reaction: GeH₄(g) + H* → GeH₃* + H₂(g); face: (110); cover of the other sites: H)", "what_changes": "the crystal", "here": "Ge, at a surface Ge atom"}, {"series": "exchange with a surface group, as the reaction changes (crystal: Ge; face: (110); cover of the other sites: H; at a surface Ge atom)", "what_changes": "the reaction", "here": "GeH₄(g) + H* → GeH₃* + H₂(g)"}, {"series": "exchange with a surface group, as the face changes (reaction: GeH₄(g) + H* → GeH₃* + H₂(g); crystal: Ge; cover of the other sites: H; at a surface Ge atom)", "what_changes": "the face", "here": "(110)"}], "method": {"slab": "The slab has 5 atomic layers, and was built at the bulk's r²SCAN+rVV10 lattice constants. Its lowest layer is held, as is the underside's ending of H. The top's reconstruction and cover were chosen, and weren't tested against others. For this record DFT relaxed all but the 24 held atoms of the slab's 84 (Ge₆₀H₂₄), in a periodic cell of 12.00 by 11.31 Å at 90° (1.36 nm²) that is 27.5 Å high.", "dft": "Plane-wave PAW DFT in our DFT code, with a cutoff of 510 eV (around which the plane waves fade out), a 2×2 mesh of k-points shifted from Γ by 0.5 and 0.5 of a step, Gaussian smearing of 0.02 eV and a dipole correction. Each gas is one molecule in a box, at the same cutoff. Structures were converged on r²SCAN+rVV10's own forces, to 0.03 eV/Å unless a doubt says otherwise, by our optimiser, in which a learned potential only chooses the next point. Each energy is then a single point with a search for lower electronic states, magnetic ones included. The values in HSE06-D3(BJ), rev-vdW-DF2, RPBE and ωB97M-V are such single points on r²SCAN+rVV10's structures, and not those methods' own minima or saddles. RPBE has no dispersion term, so can put a state that dispersion binds, as it does a large adsorbed molecule, far too high.", "search": "Paths were searched with the potential PET-MAD (PET-MAD-S 1.6, learned from r²SCAN without spin), with D3(BJ) added. From 2 choices of reacting atoms it relaxed 108 poses with the bonds half made, tried to climb from 17 of them to saddles, and drove the bonds from 10 other starts, and found 15 paths, repeats included. The choices were of these sorts: the two bonds swap partners; the molecule's Ge atom gives one of its own H atoms to the leaving group, and takes the surface's. 3 of the lowest paths were then tried in DFT. The record gives one that runs downhill from the gas if there is one, and otherwise the lowest, preferring those without side reactions. Each saddle has a negative curvature in DFT, and was followed down on both sides. A lower path, or another reaction altogether, may exist. Any barrier between the gas and the path's start wasn't searched for in DFT.", "clusters": "A value “on a cluster” is the slab's in ωB97M-V, plus the named method's less ωB97M-V's on H14Ge5, which is cut from each structure around the reacting atoms, with H on its 7 cut bonds. A gas is its own cluster. Those runs are our DFT code's, all-electron and scalar-relativistic, with the functionals in x2c-TZVPPall with added diffuse functions, and with no counterpoise correction. CCSD(T) is on restricted Hartree–Fock orbitals, with a frozen core and frozen natural orbitals, in x2c-TZVPPall, and MP2 adds the step to x2c-QZVPPall with diffuse functions, without extrapolating. Whatever the cluster leaves out, such as most of a molecule's binding by dispersion, stays the hybrid's. As a test of the cut, the change from r²SCAN+rVV10 to ωB97M-V in the reaction energy differs by 0.04 eV between cluster and slab, or 10% of that value.", "zero_point_terms": "They are harmonic, from the vibrations of 12 atoms at and around the reacting bonds, with all the others held. Each is for r²SCAN+rVV10's own states, and needn't suit a method whose value is between others.", "warnings": "The optimiser's points go through the program's interface for dynamics, which can warn of a trajectory's energy whenever the search jumps to an unrelated structure. A real change of electronic state at a given structure shows against its single point, and is then listed as a doubt."}, "known_errors": ["This sort of step hasn't been checked against measurements. Where 17 of our saddles' energies from the gas were set against experiments, mostly for small molecules on silicon and metals, r²SCAN+rVV10 was off by 0.38 eV on average (70% of their mean size), and too low in 16. On the same structures the error was 0.30 eV (55%) in rev-vdW-DF2, 0.28 eV (51%) in RPBE.", "In 94 random steps of this kind, a second search with two to four times the tries found a path more than 0.1 eV lower, or one with no barrier, in 6, where barriers averaged 1.0 eV. Six slower ones hadn't ended, and neither search can find a mechanism that wasn't among its routes.", "On our structures, mostly of non-metals, VASP's single points repeated 133 of r²SCAN+rVV10's barriers to 0.008 eV on average (1% of their mean size), and 159 reaction energies to 0.012 eV (1%). A finer k-mesh moved such values by under 0.01 eV on average (under 1%), and by 0.17 eV at most.", "Energies are electronic ones, extrapolated to no smearing, with no zero-point, thermal or entropy terms and no spin–orbit coupling. They hold for this slab and coverage, and the slab's size wasn't varied for this case."], "doubts": ["Some of these results are doubtful; see the notes after them."], "reacting_bonds": {"site_and_mechanism": "the molecule's Ge atom gives one of its own H atoms to the leaving group, and takes the surface's", "bonds_to_form": ["Ge85–Ge8", "Ge85–H83", "H87–H86"], "bonds_to_break": ["Ge85–H86", "Ge85–H87", "Ge8–H83"]}, "outcome": "Three saddles were found on the path.", "values": [{"quantity": "barrier, for a part of the step", "definition": "The energy of saddle 1 less that of the path's start. It's the path's largest rise from a minimum to a later saddle.", "eV": {"r²SCAN+rVV10": 2.06, "CCSD(T) on a cluster": 2.21, "HSE06-D3(BJ)": 2.14, "rev-vdW-DF2": 1.92, "RPBE": 2.0, "ωB97M-V": 2.24}, "agreement": "The slab's 4 methods with dispersion span 0.32 eV, or 16% of r²SCAN+rVV10's value.", "zero_point_term_to_add_eV": {"r²SCAN+rVV10": -0.12}}, {"quantity": "saddle's energy from the gas, for a part of the step", "definition": "The energy of saddle 1 less that of the reactants apart. It's negative where the saddle lies below the gas's level.", "eV": {"r²SCAN+rVV10": 1.92, "CCSD(T) on a cluster": 2.04, "HSE06-D3(BJ)": 1.92, "rev-vdW-DF2": 1.78, "RPBE": 2.08, "ωB97M-V": 2.06}, "agreement": "The slab's 4 methods with dispersion agree on the sign, and span 0.28 eV, or 15% of r²SCAN+rVV10's value. RPBE, without dispersion, has the same sign as r²SCAN+rVV10.", "zero_point_term_to_add_eV": {"r²SCAN+rVV10": -0.09}}, {"quantity": "reverse barrier, for a part of the step", "definition": "The energy of saddle 1 less that of the path's end. It's the largest such rise on the way back from the path's end.", "eV": {"r²SCAN+rVV10": 2.33, "CCSD(T) on a cluster": 2.47, "HSE06-D3(BJ)": 2.45, "rev-vdW-DF2": 2.23, "RPBE": 2.14, "ωB97M-V": 2.45}, "agreement": "The slab's 4 methods with dispersion span 0.22 eV, or 9% of r²SCAN+rVV10's value.", "zero_point_term_to_add_eV": {"r²SCAN+rVV10": -0.03}}, {"quantity": "largest rise", "definition": "Each method's own largest rise from one state to a later one, between the reactants and the products, among the states that it calculated. In r²SCAN+rVV10 it's from the path's start to saddle 1.", "eV": {"r²SCAN+rVV10": 2.06, "CCSD(T) on a cluster": 2.21, "HSE06-D3(BJ)": 2.14, "rev-vdW-DF2": 1.92, "RPBE": 2.08, "ωB97M-V": 2.24}, "agreement": "The slab's 4 methods with dispersion span 0.32 eV, or 16% of r²SCAN+rVV10's value.", "zero_point_term_to_add_eV": {"r²SCAN+rVV10": -0.12}}, {"quantity": "adsorption energy", "definition": "The energy of the path's start less that of the reactants apart. It's negative where the gas binds, before it reacts. Only places near the reacting sites were searched.", "eV": {"r²SCAN+rVV10": -0.14, "CCSD(T) on a cluster": -0.17, "HSE06-D3(BJ)": -0.22, "rev-vdW-DF2": -0.14, "RPBE": 0.08, "ωB97M-V": -0.17}, "agreement": "The slab's 4 methods with dispersion agree on the sign, and span 0.08 eV, or 57% of r²SCAN+rVV10's value. RPBE, without dispersion, has the opposite sign to r²SCAN+rVV10.", "zero_point_term_to_add_eV": {"r²SCAN+rVV10": 0.02}}, {"quantity": "reaction energy", "definition": "The energy of the products apart less that of the reactants apart. It's negative where the step releases energy. The surface after was relaxed from this path's end, and may not be in its lowest form.", "eV": {"r²SCAN+rVV10": -0.37, "CCSD(T) on a cluster": -0.39, "HSE06-D3(BJ)": -0.48, "rev-vdW-DF2": -0.4, "RPBE": -0.08, "ωB97M-V": -0.34}, "agreement": "The slab's 4 methods with dispersion agree on the sign, and span 0.14 eV, or 38% of r²SCAN+rVV10's value. RPBE, without dispersion, has the same sign as r²SCAN+rVV10.", "zero_point_term_to_add_eV": {"r²SCAN+rVV10": -0.1}}, {"quantity": "reaction energy before anything leaves", "definition": "The energy of the path's end less that of the reactants apart.", "eV": {"r²SCAN+rVV10": -0.41, "CCSD(T) on a cluster": -0.44, "HSE06-D3(BJ)": -0.54, "rev-vdW-DF2": -0.45, "RPBE": -0.06, "ωB97M-V": -0.39}, "agreement": "The slab's 4 methods with dispersion agree on the sign, and span 0.15 eV, or 37% of r²SCAN+rVV10's value. RPBE, without dispersion, has the same sign as r²SCAN+rVV10.", "zero_point_term_to_add_eV": {"r²SCAN+rVV10": -0.07}}, {"quantity": "desorption energy of what leaves", "definition": "The energy of the products apart less that of the path's end. It includes the surface's relaxation afterwards, and no barrier to it was searched for.", "eV": {"r²SCAN+rVV10": 0.03, "CCSD(T) on a cluster": 0.05, "HSE06-D3(BJ)": 0.06, "rev-vdW-DF2": 0.04, "RPBE": -0.02, "ωB97M-V": 0.05}, "agreement": "The slab's 4 methods with dispersion agree on the sign, and span 0.03 eV.", "zero_point_term_to_add_eV": {"r²SCAN+rVV10": -0.03}}], "notes": ["Where two minima follow each other on the path, the saddle between them wasn't located. They can differ in conformation or in bonding.", "No rate is given, since the barrier or the vibrations that were calculated don't support one."], "states": {"about": "All of these are r²SCAN+rVV10's, unless a key names another method. An atom's number is its place in the cell, and a bonded neighbour is any atom within about 1.3 times the sum of the covalent radii, which at a saddle can be a mere contact. Energies count from the surface before the step, with any arriving gas far away. An imaginary wavenumber is from DFT's curvature along a direction that the optimiser's model gave, so its size is a lower limit. Stiff vibrations are the harmonic ones above 1300 cm⁻¹, of the atoms around the reacting bonds alone. Bader's charges are left out where their basins were doubtful, and on a slab with covalent bonds between like atoms, where their signs can mislead. Löwdin's are on another scale, and are too positive by the electrons that their orbitals miss, as their mean shows. A slab's gap and edges are those of the whole thin slab at its k-points, surface states and underside included, so they aren't the material's own. Those points omit Γ, so they can overstate even the slab's gap, and serve only to compare states. Where a molecule has no bound empty level, its LUMO is a state of its box. The dipole is the whole cell's, and is positive where its positive end is on top.", "in_order": [{"state": "the surface before the step", "is": "a minimum", "lengths_Å": {"Ge8–H83": 1.54}, "stiff_vibrations_per_cm": [2039, 2039, 2045], "bonded_neighbours_Å": {"Ge8": "H83 1.54, Ge5 2.43, Ge4 2.43, Ge20 2.44", "H83": "Ge8 1.54"}, "loewdin_charges_e": {"Ge8": 0.09, "H83": -0.02, "mean of all atoms": 0.03}, "gap_eV": {"r²SCAN+rVV10": 2.12, "HSE06-D3(BJ)": 2.48}, "band_edges_from_the_vacuum_eV": {"r²SCAN+rVV10": {"highest_filled": -4.96, "lowest_empty": -2.84}, "HSE06-D3(BJ)": {"highest_filled": -5.13, "lowest_empty": -2.65}}, "dipole_e_Å": 0.01}, {"state": "the arriving gas", "is": "a molecule of GeH₄", "lengths_Å": {"H87–H86": 2.48, "Ge85–H86": 1.52, "Ge85–H87": 1.52}, "stiff_vibrations_per_cm": [2165, 2175, 2176, 2176], "bonded_neighbours_Å": {"Ge85": "H86 1.52, H89 1.52, H88 1.52, H87 1.52", "H86": "Ge85 1.52", "H87": "Ge85 1.52"}, "loewdin_charges_e": {"Ge85": 0.39, "H86": -0.04, "H87": -0.04, "mean of all atoms": 0.04}, "homo_lumo_gap_eV": {"r²SCAN+rVV10": 8.5, "HSE06-D3(BJ)": 8.66}}, {"state": "the path's start", "is": "a minimum", "energy_eV": -0.14, "lengths_Å": {"Ge85–Ge8": 4.3, "Ge85–H83": 3.13, "H87–H86": 2.48, "Ge85–H86": 1.52, "Ge85–H87": 1.52, "Ge8–H83": 1.54}, "stiff_vibrations_per_cm": [2039, 2041, 2046, 2157, 2167, 2169, 2169], "bonded_neighbours_Å": {"Ge8": "H83 1.54, Ge4 2.43, Ge5 2.43, Ge20 2.44", "H83": "Ge8 1.54", "Ge85": "H87 1.52, H88 1.52, H86 1.52, H89 1.52", "H86": "Ge85 1.52", "H87": "Ge85 1.52"}, "loewdin_charges_e": {"Ge8": 0.09, "H83": -0.03, "Ge85": 0.37, "H86": -0.06, "H87": -0.05, "mean of all atoms": 0.03}, "gap_eV": {"r²SCAN+rVV10": 2.12, "HSE06-D3(BJ)": 2.48}, "dipole_e_Å": 0.01}, {"state": "saddle 1", "is": "a saddle", "energy_eV": 1.92, "lengths_Å": {"Ge85–Ge8": 4.27, "Ge85–H83": 3.13, "H87–H86": 1.26, "Ge85–H86": 1.56, "Ge85–H87": 1.7, "Ge8–H83": 1.54}, "angles_deg": {"H86–Ge85–Ge8": 49, "H87–Ge85–Ge8": 70, "H83–Ge8–Ge85": 35, "H86–Ge85–H83": 56, "H87–Ge85–H83": 62, "Ge8–H83–Ge85": 129, "Ge85–H86–H87": 73, "Ge85–H87–H86": 61}, "imaginary_wavenumber_per_cm": 1135, "stiff_vibrations_per_cm": [1587, 2041, 2047, 2047, 2052, 2110, 2134], "bonded_neighbours_Å": {"Ge8": "H83 1.54, Ge4 2.43, Ge20 2.43, Ge5 2.43", "H83": "Ge8 1.54", "Ge85": "H88 1.53, H89 1.53, H86 1.56, H87 1.70", "H86": "Ge85 1.56", "H87": "Ge85 1.70"}, "loewdin_charges_e": {"Ge8": 0.09, "H83": -0.04, "Ge85": 0.06, "H86": 0.07, "H87": 0.08, "mean of all atoms": 0.03}, "gap_eV": {"r²SCAN+rVV10": 2.12, "HSE06-D3(BJ)": 2.48}, "dipole_e_Å": -0.01}, {"state": "intermediate 1", "is": "a minimum", "energy_eV": 1.43, "lengths_Å": {"Ge85–Ge8": 4.15, "Ge85–H83": 3.19, "H87–H86": 0.79, "Ge85–H86": 1.89, "Ge85–H87": 1.97, "Ge8–H83": 1.54}}, {"state": "intermediate 2", "is": "a minimum", "energy_eV": 1.08, "lengths_Å": {"Ge85–Ge8": 3.84, "Ge85–H83": 3.66, "H87–H86": 0.74, "Ge85–H86": 2.98, "Ge85–H87": 2.91, "Ge8–H83": 1.54}, "other_bonds_since_the_reactants": "Ge5–Ge85 and H76–Ge85 formed"}, {"state": "saddle 2", "is": "a saddle", "energy_eV": 1.62, "lengths_Å": {"Ge85–Ge8": 3.57, "Ge85–H83": 2.55, "H87–H86": 0.75, "Ge85–H86": 2.73, "Ge85–H87": 2.7, "Ge8–H83": 1.56}, "angles_deg": {"H86–Ge85–Ge8": 74, "H87–Ge85–Ge8": 87, "H83–Ge8–Ge85": 39, "H86–Ge85–H83": 52, "H87–Ge85–H83": 65, "Ge8–H83–Ge85": 119, "Ge85–H86–H87": 79, "Ge85–H87–H86": 85}, "imaginary_wavenumber_per_cm": 223, "stiff_vibrations_per_cm": [1878, 1890, 1941, 2039, 2055, 4302], "bonded_neighbours_Å": {"Ge8": "H83 1.56, Ge4 2.43, Ge5 2.43, Ge20 2.44", "H83": "Ge8 1.56", "Ge85": "H89 1.59, H88 1.59", "H86": "H87 0.75", "H87": "H86 0.75"}, "loewdin_charges_e": {"Ge8": 0.11, "H83": -0.05, "Ge85": 0.17, "H86": 0.03, "H87": 0.07, "mean of all atoms": 0.03}, "gap_eV": {"r²SCAN+rVV10": 1.72, "HSE06-D3(BJ)": 2.19}, "dipole_e_Å": -0.1}, {"state": "intermediate 3", "is": "a minimum", "energy_eV": 0.92, "lengths_Å": {"Ge85–Ge8": 2.93, "Ge85–H83": 1.69, "H87–H86": 0.74, "Ge85–H86": 4.15, "Ge85–H87": 3.48, "Ge8–H83": 1.73}}, {"state": "intermediate 4", "is": "a minimum", "energy_eV": 0.93, "lengths_Å": {"Ge85–Ge8": 2.92, "Ge85–H83": 1.69, "H87–H86": 0.74, "Ge85–H86": 5.2, "Ge85–H87": 4.79, "Ge8–H83": 1.74}}, {"state": "saddle 3", "is": "a saddle", "energy_eV": 0.99, "lengths_Å": {"Ge85–Ge8": 2.73, "Ge85–H83": 1.57, "H87–H86": 0.74, "Ge85–H86": 5.21, "Ge85–H87": 4.87, "Ge8–H83": 2.19}, "angles_deg": {"H86–Ge85–Ge8": 122, "H87–Ge85–Ge8": 126, "H83–Ge8–Ge85": 35, "H86–Ge85–H83": 95, "H87–Ge85–H83": 103, "Ge8–H83–Ge85": 92, "Ge85–H86–H87": 59, "Ge85–H87–H86": 113}, "imaginary_wavenumber_per_cm": 345, "stiff_vibrations_per_cm": [1955, 2017, 2036, 2038, 2043, 4405], "bonded_neighbours_Å": {"Ge8": "Ge4 2.44, Ge5 2.44, Ge20 2.46, Ge85 2.73", "H83": "Ge85 1.57", "Ge85": "H89 1.55, H88 1.55, H83 1.57, Ge8 2.73", "H86": "H87 0.74", "H87": "H86 0.74"}, "loewdin_charges_e": {"Ge8": 0.17, "H83": -0.02, "Ge85": 0.07, "H86": 0.03, "H87": 0.04, "mean of all atoms": 0.03}, "gap_eV": {"r²SCAN+rVV10": 1.88, "HSE06-D3(BJ)": 2.25}, "dipole_e_Å": -0.04}, {"state": "the path's end", "is": "a minimum", "energy_eV": -0.41, "lengths_Å": {"Ge85–Ge8": 2.43, "Ge85–H83": 1.52, "H87–H86": 0.74, "Ge85–H86": 5.11, "Ge85–H87": 4.78, "Ge8–H83": 3.38}, "stiff_vibrations_per_cm": [2030, 2037, 2109, 2127, 2148, 4405], "bonded_neighbours_Å": {"Ge8": "Ge85 2.43, Ge4 2.44, Ge5 2.44, Ge20 2.45", "H83": "Ge85 1.52", "Ge85": "H83 1.52, H89 1.53, H88 1.53, Ge8 2.43", "H86": "H87 0.74", "H87": "H86 0.74"}, "loewdin_charges_e": {"Ge8": 0.0, "H83": -0.04, "Ge85": 0.27, "H86": 0.03, "H87": 0.04, "mean of all atoms": 0.03}, "gap_eV": {"r²SCAN+rVV10": 2.1, "HSE06-D3(BJ)": 2.46}, "dipole_e_Å": 0.0}, {"state": "the surface after the step", "is": "a minimum", "lengths_Å": {"Ge85–Ge8": 2.43, "Ge85–H83": 1.52, "Ge8–H83": 3.38}, "stiff_vibrations_per_cm": [2033, 2038, 2110, 2127, 2149], "bonded_neighbours_Å": {"Ge8": "Ge85 2.43, Ge4 2.44, Ge5 2.44, Ge20 2.45", "H83": "Ge85 1.52", "Ge85": "H83 1.52, H89 1.53, H88 1.53, Ge8 2.43"}, "loewdin_charges_e": {"Ge8": 0.0, "H83": -0.04, "Ge85": 0.27, "mean of all atoms": 0.03}, "gap_eV": {"r²SCAN+rVV10": 2.1, "HSE06-D3(BJ)": 2.46}, "band_edges_from_the_vacuum_eV": {"r²SCAN+rVV10": {"highest_filled": -4.97, "lowest_empty": -2.86}, "HSE06-D3(BJ)": {"highest_filled": -5.14, "lowest_empty": -2.68}}, "dipole_e_Å": 0.0}, {"state": "the leaving gas", "is": "a molecule of H₂", "lengths_Å": {"H87–H86": 0.74}, "stiff_vibrations_per_cm": [4430], "bonded_neighbours_Å": {"H86": "H87 0.74", "H87": "H86 0.74"}, "loewdin_charges_e": {"H86": 0.04, "H87": 0.04, "mean of all atoms": 0.04}, "homo_lumo_gap_eV": {"r²SCAN+rVV10": 10.91, "HSE06-D3(BJ)": 11.49}}]}, "structures": {"about": "Positions in Å of the reacting groups and the atoms that hold them, with the vacuum along +z. The slab is periodic in its plane, so two bonded atoms may be printed a cell apart. The minima and saddles are r²SCAN+rVV10's.", "the path's start": "Ge4 2.00 4.26 15.20; Ge5 6.00 4.25 15.19; Ge8 4.00 5.64 15.19; Ge20 4.00 7.07 13.22; H83 4.00 6.55 16.44; Ge85 5.54 6.30 19.15; H86 6.06 5.13 18.32; H87 5.87 7.60 18.44; H88 4.04 6.17 19.32; H89 6.21 6.29 20.52", "saddle 1": "Ge4 2.00 4.26 15.19; Ge5 6.00 4.27 15.20; Ge8 3.99 5.65 15.18; Ge20 4.00 7.07 13.21; H83 3.97 6.57 16.42; Ge85 5.39 6.20 19.18; H86 6.14 6.31 17.83; H87 5.90 7.48 18.20; H88 4.03 6.89 19.03; H89 6.22 6.91 20.25", "saddle 2": "Ge4 1.99 4.25 15.20; Ge5 6.00 4.26 15.21; Ge8 4.00 5.63 15.17; Ge20 4.00 7.07 13.20; H83 4.02 6.56 16.41; Ge85 5.07 5.71 18.57; H86 3.97 8.17 18.09; H87 3.72 8.04 18.78; H88 3.82 4.78 18.29; H89 4.49 6.16 19.98", "saddle 3": "Ge4 1.98 4.22 15.18; Ge5 6.01 4.23 15.18; Ge8 3.99 5.60 15.24; Ge20 4.00 7.07 13.27; H83 4.89 7.13 16.52; Ge85 3.92 6.78 17.70; H86 2.24 11.66 18.40; H87 1.92 11.09 18.76; H88 4.13 5.25 17.86; H89 2.53 6.89 17.03", "the path's end": "Ge4 2.00 4.24 15.17; Ge5 5.99 4.25 15.19; Ge8 3.99 5.65 15.23; Ge20 4.00 7.08 13.25; H83 4.43 8.05 17.56; Ge85 3.82 6.66 17.44; H86 2.31 11.45 18.41; H87 2.01 10.87 18.77; H88 4.53 5.72 18.41; H89 2.34 6.73 17.83"}, "notes_on_the_results": {"doubts": ["Ge85–H86 parted between intermediate 1 and intermediate 2, where no saddle was located, so the saddles given are those of other parts of the step."]}, "run_times": ["relaxations with the learned potential PET-MAD and D3(BJ) (84 atoms): 24 s on 8 vCPUs (AMD EPYC).", "search for the step's paths with the learned potential PET-MAD and D3(BJ) (89 atoms): 2,528 s on 16 vCPUs (AMD EPYC).", "r²SCAN+rVV10 relaxation in our DFT code, with the learned potential PET-MAD choosing the steps, 4 runs (84 to 89 atoms): 51 to 188 s each on 16 vCPUs (AMD EPYC).", "r²SCAN+rVV10 single point in our DFT code, with a search for lower electronic states, 13 runs (84 to 89 atoms): 104 to 258 s each on 16 vCPUs (AMD EPYC).", "r²SCAN+rVV10 relaxation of a molecule in our DFT code, with the learned potential PET-MAD choosing the steps, 2 runs (2 to 5 atoms): 15 to 18 s each on 8 vCPUs (AMD EPYC).", "r²SCAN+rVV10 single point of a molecule in our DFT code, with a search for lower electronic states, 2 runs (2 to 5 atoms): 14 to 19 s each on 8 vCPUs (AMD EPYC).", "r²SCAN+rVV10 search for saddles and their ends in our DFT code, with the learned potential PET-MAD choosing the steps (89 atoms): 4,269 s on 16 vCPUs (AMD EPYC).", "rev-vdW-DF2 single point of a molecule in our DFT code, with a search for lower electronic states, 2 runs (2 to 5 atoms): 9 to 11 s each on 8 vCPUs (AMD EPYC).", "RPBE single point of a molecule in our DFT code, with a search for lower electronic states, 2 runs (2 to 5 atoms): 6 s each on 8 vCPUs (AMD EPYC).", "HSE06-D3(BJ) single point of a molecule in our DFT code, with a search for lower electronic states, 2 runs (2 to 5 atoms): 12 to 16 s each on 8 vCPUs (AMD EPYC).", "ωB97M-V single point of a molecule in our DFT code, with a search for lower electronic states, 2 runs (2 to 5 atoms): 29 to 36 s each on 8 vCPUs (AMD EPYC).", "rev-vdW-DF2 single point in our DFT code, with a search for lower electronic states (84 atoms): 66 s on 16 vCPUs (AMD EPYC).", "RPBE single point in our DFT code, with a search for lower electronic states (84 atoms): 137 s on 16 vCPUs (Intel Xeon).", "HSE06-D3(BJ) single point in our DFT code, with a search for lower electronic states (84 atoms): 19 s on one H200.", "ωB97M-V single point in our DFT code, with a search for lower electronic states (84 atoms): 58 s on one H200.", "rev-vdW-DF2 single points on 6 structures in our DFT code, with a search for lower electronic states (89 atoms): 542 s on 16 vCPUs (AMD EPYC).", "RPBE single points on 6 structures in our DFT code, with a search for lower electronic states (89 atoms): 464 s on 16 vCPUs (AMD EPYC).", "HSE06-D3(BJ) single points on 6 structures in our DFT code, with a search for lower electronic states (89 atoms): 115 s on one H200.", "ωB97M-V single points on 6 structures in our DFT code, with a search for lower electronic states (89 atoms): 342 s on one H200.", "r²SCAN+rVV10 force constants by finite differences in our DFT code, 7 runs (84 to 89 atoms): 658 to 2,522 s each on 16 vCPUs (AMD EPYC, Intel Xeon).", "r²SCAN+rVV10 force constants by finite differences in our DFT code, 2 runs (2 to 5 atoms): 24 to 53 s each on 8 vCPUs (AMD EPYC).", "single points of a molecule or a capped cluster in HSE06-D3(BJ), ωB97M-V, r²SCAN+rVV10, in a triple-zeta basis, in our DFT code, 9 runs (2 to 19 atoms): 3 to 18 s each on 8 vCPUs (AMD EPYC).", "CCSD(T) of a molecule or a capped cluster in a triple-zeta basis, with MP2 in a quadruple-zeta one, in our DFT code, 7 runs (14 to 19 atoms): 47 to 462 s each on 16 vCPUs (AMD EPYC, Intel Xeon).", "CCSD(T) of a molecule or a capped cluster in a triple-zeta basis, with MP2 in a quadruple-zeta one, in our DFT code, 2 runs (2 to 5 atoms): 3 to 5 s each on 8 vCPUs (AMD EPYC)."]}